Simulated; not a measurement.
{"formula": "Y3ZnSi2", "space_group": "Pnma", "property": "Bader charges", "method": {"name": "r²SCAN, with Bader's analysis of the density", "program": "our DFT code", "known_error": "In our tests on over 100 crystals, our DFT code's and VASP's mean charges of an element differed by 0.01 e in the median, and by about 0.3 e at most, in perchlorates, where our DFT code's match a calculation with all the electrons."}, "notes": ["Sites are numbered by element in the order of the structure's list, and are given only where an element's atoms differ by 0.05 e or more.", "A Bader charge is not an oxidation state: in a salt it's usually smaller, and in an alloy it also counts how the atoms share the space.", "Our own script averages the atoms' charges, and gives any maximum of the density on a bond between two like atoms of a non-metal or metalloid to those atoms.", "Electrons between the atoms, as in an electride, count as an atom's unless the density has a maximum there."], "caution": "The crystal's structure or ground state is in some doubt; see the notes after the results.", "structure": {"cell": {"a": 11.403, "b": 4.148, "c": 11.526}, "sites": [["Y", "4c", 0.0581, 0.25, 0.1201], ["Y", "4c", 0.2008, 0.25, 0.8029], ["Y", "4c", 0.3741, 0.25, 0.0636], ["Zn", "4c", 0.1369, 0.25, 0.3612], ["Si", "4c", 0.3097, 0.25, 0.4953], ["Si", "4c", 0.4746, 0.25, 0.8198]], "relaxed_in": "r²SCAN", "starting_structure": "a calculated one from the Alexandria database"}, "values": {"mean_charges_e": {"Y": 1.54, "Zn": -0.85, "Si": -1.88}, "charges_of_unlike_sites_e": {"Y1": 1.58, "Y2": 1.5, "Y3": 1.54, "Si1": -2.04, "Si2": -1.72}, "mean_basin_volumes_Å3": {"Y": 17.6, "Zn": 20.8, "Si": 31.3}}, "ground_state": {"method": "r²SCAN", "program": "our DFT code", "energy_above_hull_meV_per_atom": 16, "magnetic_order": "antiferromagnetic"}, "notes_on_the_results": {"notes": ["The remaining notes are on the crystal's structure and ground state.", "Only some starts reach its moments, and DFT often gives such a metal moments that the real one lacks, so this one's may not be real."]}, "run_times": {"this_property": ["Our DFT code, r²SCAN single point with Bader charges, 2 runs (24 atoms, 162 k-points, spin-polarised): 2.5 to 3.2 min each on 16 vCPUs (AMD EPYC)."]}}